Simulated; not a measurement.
{"formula": "Al2O3", "crystal": "Al2O3", "space_group": "R-3c", "property": "how much a point defect lowers the lattice thermal conductivity", "of": {"defect": "As on Al's site", "site": "12c (0, 0, 0.1482)", "charge": -2, "unpaired_electrons": 0, "guest's_distance_from_that_site_in_r²SCAN_Å": 0.83, "masses_amu": {"As": 74.9, "Al": 27.0}, "1e20_per_cm3_as_percent_of_the_atoms": 0.085}, "series": ["Defects on Al's site in Al2O3, at a charge of −2, as scatterers of heat", "As on Al's site in Al2O3, at each charge, as a scatterer of heat", "As on Al's site in different crystals, at a charge of −2, as a scatterer of heat"], "method": {"programs": "VASP 6.6.1 for the forces, phono3py 4.13 for three-phonon scattering and the Boltzmann equation, FourPhonon 1.3 for four-phonon scattering, and our own scripts for the sum over the three lowest branches, isotope scattering (by Tamura's formula), relaxations, force constants and T-matrix", "steps": ["The defect's spin and starting structure were taken from a separate search of ours in VASP, among several structures. By that search's energies in r²SCAN, set against HSE06's band edges, this is its stable charge for Fermi levels from 6.63 to 7.62 eV above the valence-band top, in a gap of 8.11 eV.", "It was relaxed in r²SCAN in supercells of 80 and 160 sites, and from r²SCAN's structure in HSE06 and in PBEsol in 80, each at that method's own lattice constants, in a uniform background charge. Its distances and stretching constants are given for the large supercell in r²SCAN, and for the small one in the other two.", "In each of those, force constants were calculated for the guest and its first neighbours, and for any far-moved or spin-bearing atoms and their neighbours, by moves of ±0.02 Å, with symmetry used for equivalent atoms. HSE06 and PBEsol take the change from the small supercell to the large one from r²SCAN. Further out, to about 8 Å, the change in the force constants comes from the defect's strain and the pure crystal's third-order constants.", "Each phonon's rate of scattering is the T-matrix's, which holds to all orders for one defect in an endless crystal (after Mingo and others, 2010). It's averaged over the defect's orientations, multiplied by the concentration, and added to the phonon's other rates. A rate that is given for a frequency is a weighted mean over the phonons within about 12% of it, each scaled to it as the fourth power (or within about 20% and as the square, for the pure crystal's). So near a sharp resonance it can be far from the rate at that very frequency. Mass and bonds interfere, so their separate parts don't add up to the whole. A resonance here is a frequency at which one scattering channel's phase shift rises through an odd multiple of π/2, where that channel scatters as strongly as it can. It may be sharp or very broad, and is counted only if the shift goes on by at least 0.1π before it falls back. The shifts are found with the crystal's spectrum smoothed over about 0.2% of its highest frequency, so a resonance that needs a sharper feature of that spectrum, such as a flat band's edge, isn't counted. In 200 tests on coarser grids of frequencies and wavevectors, 96% gave the same result within 3%. In the others the lowest resonance moved by up to 60%, or was found on only one grid.", "The pure crystal was relaxed in each method, at 0 K and with no thermal expansion. HSE06's was relaxed in r²SCAN with the hybrid's change in the forces and stress added, as found in a supercell of 80 atoms.", "Its harmonic force constants come from moving each atom by ±0.02 Å, in r²SCAN in a supercell of 160 atoms. HSE06's and PBEsol's are those, plus the method's own difference from r²SCAN in 80 atoms. Each supercell has one k-point, away from Γ, and a cutoff of 420 eV. The dipoles' long-range part has VASP's Born charges in PBEsol, and the electronic permittivity in r²SCAN from our DFT code. It's multiplied by 1.01 in HSE06 and 0.92 in PBEsol, as fitted to their distant force constants.", "Its third- and fourth-order constants were fitted to the forces in small, randomly shaken supercells, in r²SCAN and in PBEsol. HSE06 has no fit of its own. It takes r²SCAN's, with the third order multiplied by 0.99, the ratio of the two methods' cubic forces in one shaken supercell.", "The conductivity is the lattice's alone, with three-phonon, four-phonon and natural isotope scattering, and is a mean over directions unless one is named. Relaxation times were summed over a mesh of 2,535 wavevectors, except in the three lowest branches, which our own script summed over 6,000 distinct ones that crowd towards Γ. There the three- and four-phonon rates are interpolated, with the three-phonon ones near Γ calculated on meshes two and four times as fine. For longer waves than were calculated, both are taken to fall as the square of the frequency. What the full solution of the Boltzmann equation adds to the relaxation times' result was taken from a mesh of 441 wavevectors, and the tunnelling between branches was added."], "known_error": "This method missed our pass mark against measurements at 300 K. For 11 impurities that give few free carriers, r²SCAN's added thermal resistivity is typically off by a factor of 1.6, either way, where the mark was 1.5. The worst three are off by 2.5 to 3, and the conductivity itself typically by 22%. Of 21 pairs of their samples that differ clearly, 15 are in the right order. A twelfth impurity gave no result. No oxide is in that check. It's much worse for dopants that give free carriers. For five in Si, 3C-SiC and GaN, the measured added resistivity is typically four times r²SCAN's, and can be far more, probably because the carriers' own scattering is left out. So these values aren't those of a crystal with that many free carriers. The change in the force constants is cut off beyond the nearest atoms, in every method alike. Against r²SCAN's own forces for a frozen sound wave, on ten dopants, that put the bonds' part of the scattering off by about 10% in the middle of the acoustic band, and by a typical factor of 1.5 (2.7 at worst) at the lowest frequencies tested, either way. Against published calculations of 12 defects, r²SCAN's added resistivity is within 40% for nine. For three shallow dopants it's about two to four times smaller than theirs, which we haven't explained."}, "results": {"r²SCAN": {"mean_conductivity_at_300_K_without_free_carriers_W_per_m_K": {"pure": 38.8, "1e17 per cm³": 38.8, "1e18 per cm³": 38.5, "1e19 per cm³": 36.1, "1e20 per cm³": 25.3, "1e21 per cm³": 11.9}, "defects_per_cm3_that_lower_it_by": {"a tenth": 1.5e+19, "half": 2.5e+20}, "with_1e20_defects_per_cm3": {"fall_at_300_K_percent": 35, "added_thermal_resistivity_at_300_K_m_K_per_kW": 14, "conductivity_at_300_K_with_part_of_the_scattering_W_per_m_K": {"the change of mass alone": 33.3, "the change of the bonds alone": 27.4}, "other_conductivities_W_per_m_K": {"across c, at 300 K": {"pure": 38.9, "with_defects": 25.8}, "along c, at 300 K": {"pure": 38.7, "with_defects": 24.4}, "at 200 K": {"pure": 76.0, "with_defects": 40.0}, "at 400 K": {"pure": 26.5, "with_defects": 19.4}, "at 600 K": {"pure": 16.7, "with_defects": 13.7}, "with boundaries that limit free paths to 20 nm, at 300 K": {"pure": 13.3, "with_defects": 9.63}, "with boundaries that limit free paths to 100 nm, at 300 K": {"pure": 22.5, "with_defects": 14.2}, "with boundaries that limit free paths to 1000 nm, at 300 K": {"pure": 32.2, "with_defects": 19.8}}, "below_which_half_of_the_heat_is_carried_by_relaxation_times_at_300_K": {"frequency_THz": {"pure": 5.1}, "free_path_nm": {"pure": 53}}, "mean_scattering_rates_of_phonons_at_300_K_per_ns": {"2 THz": {"by_the_defects": 2.6, "by_their_mass_alone": 0.26, "by_their_bonds_alone": 2.2, "in_the_pure_crystal": 33}, "3 THz": {"by_the_defects": 17, "by_their_mass_alone": 1.8, "by_their_bonds_alone": 12, "in_the_pure_crystal": 75}, "4 THz": {"by_the_defects": 190, "by_their_mass_alone": 9.2, "by_their_bonds_alone": 110, "in_the_pure_crystal": 130}, "6 THz": {"by_the_defects": 350, "by_their_mass_alone": 160, "by_their_bonds_alone": 260, "in_the_pure_crystal": 260}, "8 THz": {"by_the_defects": 230, "by_their_mass_alone": 88, "by_their_bonds_alone": 240, "in_the_pure_crystal": 360}, "12 THz": {"by_the_defects": 260, "by_their_mass_alone": 40, "by_their_bonds_alone": 260, "in_the_pure_crystal": 350}}}, "lowest_resonance": {"frequency_THz": 4.0}, "the_guest's_neighbours": [{"to": "3 O", "distance_Å": 2.0, "stretching_constant_eV_per_Å2": 6.9}, {"to": "3 O", "distance_Å": 2.8, "stretching_constant_eV_per_Å2": 1.7}], "Al's_neighbours_in_the_pure_crystal": [{"to": "3 O", "distance_Å": 1.85, "stretching_constant_eV_per_Å2": 6.7}, {"to": "3 O", "distance_Å": 1.97, "stretching_constant_eV_per_Å2": 1.5}], "principal_stiffnesses_against_moving_that_atom_alone_eV_per_Å2": {"As": [15.9, 21.0, 21.0], "Al in the pure crystal": [20.3, 23.0, 23.0]}}, "HSE06": {"mean_conductivity_at_300_K_without_free_carriers_W_per_m_K": {"pure": 36.7, "1e17 per cm³": 36.6, "1e18 per cm³": 36.4, "1e19 per cm³": 34.1, "1e20 per cm³": 23.9, "1e21 per cm³": 11.1}, "defects_per_cm3_that_lower_it_by": {"a tenth": 1.5e+19, "half": 2.4e+20}, "with_1e20_defects_per_cm3": {"fall_at_300_K_percent": 35, "added_thermal_resistivity_at_300_K_m_K_per_kW": 15, "conductivity_at_300_K_with_part_of_the_scattering_W_per_m_K": {"the change of mass alone": 31.7, "the change of the bonds alone": 25.8}, "other_conductivities_W_per_m_K": {"across c, at 300 K": {"pure": 36.7, "with_defects": 24.3}, "along c, at 300 K": {"pure": 36.6, "with_defects": 23.1}, "at 200 K": {"pure": 71.3, "with_defects": 37.2}, "at 400 K": {"pure": 25.2, "with_defects": 18.4}, "at 600 K": {"pure": 15.9, "with_defects": 13.0}, "with boundaries that limit free paths to 20 nm, at 300 K": {"pure": 12.9, "with_defects": 9.37}, "with boundaries that limit free paths to 100 nm, at 300 K": {"pure": 21.5, "with_defects": 13.7}, "with boundaries that limit free paths to 1000 nm, at 300 K": {"pure": 30.5, "with_defects": 18.7}}, "below_which_half_of_the_heat_is_carried_by_relaxation_times_at_300_K": {"frequency_THz": {"pure": 5.1}, "free_path_nm": {"pure": 51}}, "mean_scattering_rates_of_phonons_at_300_K_per_ns": {"2 THz": {"by_the_defects": 3.2, "by_their_mass_alone": 0.27, "by_their_bonds_alone": 2.7, "in_the_pure_crystal": 35}, "3 THz": {"by_the_defects": 24, "by_their_mass_alone": 1.9, "by_their_bonds_alone": 16, "in_the_pure_crystal": 80}, "4 THz": {"by_the_defects": 150, "by_their_mass_alone": 9.8, "by_their_bonds_alone": 110, "in_the_pure_crystal": 140}, "6 THz": {"by_the_defects": 360, "by_their_mass_alone": 160, "by_their_bonds_alone": 280, "in_the_pure_crystal": 280}, "8 THz": {"by_the_defects": 230, "by_their_mass_alone": 84, "by_their_bonds_alone": 240, "in_the_pure_crystal": 380}, "12 THz": {"by_the_defects": 260, "by_their_mass_alone": 38, "by_their_bonds_alone": 260, "in_the_pure_crystal": 380}}}, "lowest_resonance": {"frequency_THz": 3.6}, "the_guest's_neighbours": [{"to": "3 O", "distance_Å": 1.99, "stretching_constant_eV_per_Å2": 7.2}, {"to": "3 O", "distance_Å": 2.78, "stretching_constant_eV_per_Å2": 1.7}], "Al's_neighbours_in_the_pure_crystal": [{"to": "3 O", "distance_Å": 1.85, "stretching_constant_eV_per_Å2": 6.4}, {"to": "3 O", "distance_Å": 1.97, "stretching_constant_eV_per_Å2": 1.4}], "principal_stiffnesses_against_moving_that_atom_alone_eV_per_Å2": {"As": [16.1, 21.1, 21.1], "Al in the pure crystal": [19.9, 22.7, 22.7]}}, "PBEsol": {"mean_conductivity_at_300_K_without_free_carriers_W_per_m_K": {"pure": 35.9, "1e17 per cm³": 35.9, "1e18 per cm³": 35.6, "1e19 per cm³": 33.3, "1e20 per cm³": 23.1, "1e21 per cm³": 10.5}, "defects_per_cm3_that_lower_it_by": {"a tenth": 1.4e+19, "half": 2.3e+20}, "with_1e20_defects_per_cm3": {"fall_at_300_K_percent": 36, "added_thermal_resistivity_at_300_K_m_K_per_kW": 15, "conductivity_at_300_K_with_part_of_the_scattering_W_per_m_K": {"the change of mass alone": 30.9, "the change of the bonds alone": 25.1}, "other_conductivities_W_per_m_K": {"across c, at 300 K": {"pure": 36.1, "with_defects": 23.6}, "along c, at 300 K": {"pure": 35.5, "with_defects": 22.2}, "at 200 K": {"pure": 69.5, "with_defects": 35.6}, "at 400 K": {"pure": 24.7, "with_defects": 17.9}, "at 600 K": {"pure": 15.6, "with_defects": 12.7}, "with boundaries that limit free paths to 20 nm, at 300 K": {"pure": 12.7, "with_defects": 9.26}, "with boundaries that limit free paths to 100 nm, at 300 K": {"pure": 21.2, "with_defects": 13.5}, "with boundaries that limit free paths to 1000 nm, at 300 K": {"pure": 29.9, "with_defects": 18.3}}, "below_which_half_of_the_heat_is_carried_by_relaxation_times_at_300_K": {"frequency_THz": {"pure": 5.0}, "free_path_nm": {"pure": 49}}, "mean_scattering_rates_of_phonons_at_300_K_per_ns": {"2 THz": {"by_the_defects": 3.5, "by_their_mass_alone": 0.3, "by_their_bonds_alone": 2.8, "in_the_pure_crystal": 36}, "3 THz": {"by_the_defects": 140, "by_their_mass_alone": 2.1, "by_their_bonds_alone": 110, "in_the_pure_crystal": 81}, "4 THz": {"by_the_defects": 140, "by_their_mass_alone": 11, "by_their_bonds_alone": 66, "in_the_pure_crystal": 140}, "6 THz": {"by_the_defects": 310, "by_their_mass_alone": 150, "by_their_bonds_alone": 260, "in_the_pure_crystal": 280}, "8 THz": {"by_the_defects": 220, "by_their_mass_alone": 77, "by_their_bonds_alone": 230, "in_the_pure_crystal": 360}, "12 THz": {"by_the_defects": 260, "by_their_mass_alone": 36, "by_their_bonds_alone": 260, "in_the_pure_crystal": 380}}}, "lowest_resonance": {"frequency_THz": 2.9}, "the_guest's_neighbours": [{"to": "3 O", "distance_Å": 2.0, "stretching_constant_eV_per_Å2": 7.3}, {"to": "3 O", "distance_Å": 2.77, "stretching_constant_eV_per_Å2": 1.5}], "Al's_neighbours_in_the_pure_crystal": [{"to": "3 O", "distance_Å": 1.86, "stretching_constant_eV_per_Å2": 6.4}, {"to": "3 O", "distance_Å": 1.97, "stretching_constant_eV_per_Å2": 1.6}], "principal_stiffnesses_against_moving_that_atom_alone_eV_per_Å2": {"As": [14.2, 20.3, 20.3], "Al in the pure crystal": [19.0, 21.7, 21.7]}}}, "agreement": "At 300 K, 1e20 of these defects per cm³ lower the mean conductivity by 35% in r²SCAN, 35% in HSE06 and 36% in PBEsol. So the methods agree closely on the added resistivity, whose largest value is 1.12 times the smallest. Beside that of the Al that it replaces, the guest's mean stiffness is 12% lower in r²SCAN, 11% lower in HSE06 and 12% lower in PBEsol. In every method the change of the bonds alone scatters more than that of mass. The lowest resonance is at 4.0 THz in r²SCAN, 3.6 THz in HSE06 and 2.9 THz in PBEsol.", "structure": {"host": {"cell_in_Å": {"r²SCAN": {"a": 4.754, "c": 12.98}, "HSE06": {"a": 4.751, "c": 12.973}, "PBEsol": {"a": 4.773, "c": 13.008}}, "sites_in_r²SCAN": [["Al", "12c", 0.0, 0.0, 0.1482], ["O", "18e", 0.3063, 0.0, 0.25]], "starting_structure": "a measured one from the Crystallography Open Database"}, "the_guest's_place_in_r²SCAN_as_fractions_of_the_cell": [0.0, 0.0, 0.084], "nearby_atoms_in_r²SCAN_in_Å_from_the_guest_with_x_along_a_and_y_in_the_plane_of_a_and_b": [["As", 0.0, 0.0, 0.0], ["O", 1.09, 1.67, -0.06], ["O", -2.0, 0.11, -0.06], ["O", 0.9, -1.78, -0.06], ["Al", 0.0, 0.0, -2.68], ["O", 1.58, 0.04, 2.31], ["O", -0.82, 1.35, 2.31], ["O", -0.76, -1.39, 2.31], ["O", -0.98, -1.5, -2.21], ["O", -0.81, 1.6, -2.21], ["O", 1.79, -0.1, -2.21], ["Al", -2.45, -1.43, -0.89], ["Al", -0.01, 2.84, -0.89], ["Al", 2.47, -1.41, -0.89], ["Al", -2.32, 1.34, 1.35], ["Al", 0.0, -2.68, 1.35], ["Al", 2.32, 1.34, 1.35], ["O", -1.64, 2.63, -0.01], ["O", 3.09, 0.11, -0.01], ["O", -1.45, -2.73, -0.01], ["Al", -2.47, 1.39, -1.33], ["Al", 0.03, -2.83, -1.33], ["Al", 2.44, 1.44, -1.33]]}, "notes": {"on all the methods": ["These values are for this defect alone, spread at random, with no clusters or precipitates. The higher concentrations may be far more than the crystal can dissolve.", "A charged defect comes with free carriers or with other defects that balance its charge, and their own scattering is left out, as is any heat that carriers conduct. For a shallow dopant, the free carriers can scatter more than the dopant does.", "The charge's pull on the ions is included only within the supercell. In 16 tests in r²SCAN, carrying it on to 11 Å by Coulomb's law typically raised the added resistivity by about 10% (from −4 to +21%), so it's probably a little low here, unless other charges screen that pull. The rates at the lowest frequencies typically rose by half, and at most nearly threefold, while some others fell. In 56 more tests it moved the lowest resonance by over 10% in about a tenth, and at most by a factor of two.", "In r²SCAN the guest has moved 0.8 Å off the site of the Al that it replaces, so it isn't a plain substitution.", "Spin–orbit coupling is left out.", "In r²SCAN, the added resistivity at 1e20 per cm³ changes by 0.33% without the finest mesh of wavevectors, by relaxation times.", "One of the pure crystal's shear moduli can be found from its long waves in two ways, which elasticity requires to agree. As speeds of sound, they differ by 7% in r²SCAN, probably from errors in the supercell's most distant force constants. ", "The pure crystal's own force constants and scattering rates were calculated once beforehand, in 304 core-hours, which the runs below leave out.", "VASP prints its BRMIX warning once in a charged cell's first, rough run, since that starts from neutral atoms' density. That one is harmless."]}, "run_times": ["r²SCAN relaxation in VASP, 2 runs (80 to 160 atoms): 391 to 1,233 s each on 16 vCPUs (AMD EPYC).", "r²SCAN force constants in VASP, 4 runs (80 to 160 atoms): 1,755 to 2,248 s each on 16 vCPUs (AMD EPYC, Intel Xeon).", "the change in the force constants, and the supercell's stability, 4 runs: 2 s each on 4 vCPUs (AMD EPYC).", "the T-matrix, and the Boltzmann equation in phono3py, 3 runs: 192 to 218 s each on 16 vCPUs (Intel Xeon).", "the scattering's phase shifts, for any resonances, 3 runs: 64 to 82 s each on 16 vCPUs (AMD EPYC, Intel Xeon).", "HSE06 relaxation in VASP (80 atoms): 507 s on 16 vCPUs (AMD EPYC).", "HSE06 force constants in VASP (80 atoms): 3,338 s on 16 vCPUs (AMD EPYC).", "PBEsol relaxation in VASP (80 atoms): 115 s on 16 vCPUs (AMD EPYC).", "PBEsol force constants in VASP (80 atoms): 344 s on 16 vCPUs (AMD EPYC)."]}